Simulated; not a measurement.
{"formula": "Ag2GeS3", "space_group": "Cmc2_1", "property": "point defect", "of": {"defect": "Ag vacancy"}, "method": {"name": "HSE06 supercell at one k-point, with the atoms held where r²SCAN left them after a search in PBEsol, and corrected for its size", "program": "VASP 6.6.1, with our DFT code for the band gap and the permittivities, and pydefect 0.10.1 for the correction", "known_error": "This sort of defect wasn't checked systematically, but donors' levels deeper than 0.1 eV were 0.3 eV from measured ones on average, and anion vacancies' 0.5 eV."}, "notes": ["Charges from +1 to −1 were calculated, in a supercell of 48 atoms whose images lie 9.5 Å apart. There, at one mean-value k-point, away from Γ, VASP relaxed eight defect structures with PBEsol, and then, with r²SCAN, the best at each charge that the defect held. A relaxation stops, often at its first step in the second functional, once it is predicted to gain under 4 meV more in the first or 8 meV in the second, and that gain is counted. One that runs out of steps may have up to 50 meV left. The size correction (after Kumagai and Oba) uses a static permittivity of 9.7 to 11.6 by axis.", "A shallow level's depth isn't the hybrid's own, since the model takes its mass and permittivity from the study in r²SCAN.", "The remaining notes are on the crystal's structure and ground state.", "r²SCAN puts Cu's and Ag's filled d levels too high, so such a compound's gap is typically 0.6 to 1.1 eV too narrow, and can close."], "caution": "Some of these results are doubtful; see the notes after them.", "structure": {"cell": {"a": 11.814, "b": 7.04, "c": 6.451}, "sites": [["Ag", "8b", 0.1549, 0.1475, 0], ["Ge", "4a", 0, 0.3407, 0.4713], ["S", "4a", 0, 0.3592, 0.8348], ["S", "8b", 0.1565, 0.1956, 0.3889]], "relaxed_in": "r²SCAN", "starting_structure": "a calculated one from the Materials Project"}, "values": {"host_band_gap_eV": 1.64, "stable_charges": [0, -1], "transition_levels": [{"charges": "0/-1", "above_valence_band_eV": 0.12, "below_conduction_band_eV": 1.52, "kind": "shallow acceptor"}]}, "ground_state": {"method": "r²SCAN", "program": "our DFT code", "energy_above_hull_meV_per_atom": 5, "magnetic_order": "none"}, "notes_on_the_results": {"notes": ["VASP then ran HSE06 on two of the defect's structures and on the perfect cell, with the atoms held. Those are the states that were stable in r²SCAN or might become so, and the hybrid hasn't tested any other charge. The valence-band top is the perfect cell's highest level, moved by r²SCAN's step from its k-point to the true top, and the gap of 1.6 eV is HSE06's by our DFT code.", "As the Fermi level rises through the gap, the defect's charge goes from 0 to −1. (0/−1) is shallow: no deeper state of its hole was found, and a hydrogen-like model with a calculated band mass of 0.92 free-electron masses binds it by roughly 0.12 eV. No positive state was found to be stable in the gap.", "Counting from the valence-band top, the study from r²SCAN's energies, in the same gap, has (0/−1) shallow, about 0.12 eV from the valence-band top by a hydrogen-like model.", "At a charge of −1, its 4 nearest S (at first 2.52 to 2.59 Å away) move about 0.15 Å inwards.", "In HSE06 some of the charge is in a band at a charge of 0, so that state is left out.", "These further numbers aren't settled. A state at a charge of 0 isn't counted, since some of the charge is in a band. If it is counted, then by HSE06's own states, at 0 and −1, (0/−1) lies 0.08 eV above the valence-band top. The energy of so spread a hole depends on the cell. At its one k-point, the perfect crystal's highest filled level lies 0.14 eV below the valence-band top, and the hole gains up to 0.12 eV by exchange with itself.", "The remaining notes are on the crystal's structure and ground state.", "The crystal lies 5 meV per atom above another structure of this formula, one from our own calculations in space group Cc."]}, "run_times": {"this_property": ["Our DFT code, r²SCAN single point (12 atoms, 36 k-points): 9 s on 4 vCPUs (AMD EPYC).", "Our DFT code, HSE06 single point with band energies (12 atoms, 64 k-points, bands at 1 k-point): 72 s on 16 vCPUs (AMD EPYC).", "Our DFT code, r²SCAN single point with band energies (12 atoms, 105 k-points, bands at 4 k-points): 18 s on 4 vCPUs (AMD EPYC).", "Our DFT code, r²SCAN DFPT Γ-point phonons, permittivity and Born charges with their ground state (12 atoms, 96 k-points, further k-points of its own for the field's response): 1.7 min on 16 vCPUs (AMD EPYC).", "pydefect, finite-size charge corrections, 8 runs: 2 to 3 s each on 4 vCPUs, summing to 17 s.", "Its runs, timed or not, include those on the perfect crystal, and the semilocal search for the defect's structures."]}}